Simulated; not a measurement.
{"formula": "C2H2BrN3", "space_group": "Pbca", "property": "orbital make-up of the electronic states", "method": {"name": "r²SCAN+rVV10, with Löwdin's projections of the states", "program": "our DFT code", "known_error": "In our tests on 61 crystals, our DFT code and VASP agreed within 0.05 eV on a centre and 1 point on a share nine times in ten, but another choice of orbitals often changes a share by 10 to 60% of itself, and typically moves a centre by 0.1 eV, or by 0.3 for an early metal's d and 0.7 for a metal's p."}, "notes": ["Our DFT code projects the states on free atoms' orbitals, made orthogonal by Löwdin's method, and our own script averages over energy, so counts and shares are approximate.", "A shell's centre is the mean energy of the middle 80% of its filled states, over all its element's atoms, and its marks are the means around their 10% and 90% points. Its count includes its share of the bonds, so a formally empty shell has one too.", "Energies are from the valence-band top, and states are counted down to −12 eV. A shell may have gaps between its marks, so its centre is a mean and needn't be a level. Weight in a distant band can pull a mark far out, and the centre too.", "The shares of the highest filled and the lowest empty state are means over any states that are degenerate with them. Those within 0.3 eV can differ, since a flatter band nearby can outweigh that state.", "The rest of the states lies in shells that aren't named, such as most elements' outer s, or in no orbital, as between the atoms.", "These states are calculated without spin–orbit coupling, which would split Br 4p.", "The remaining notes are on the crystal's structure and ground state.", "In a crystal of molecules, the gap in r²SCAN+rVV10 was typically 35 to 45% narrower than by G₀W₀ in our tests."], "caution": "Some of these results are doubtful; see the notes after them.", "values": {"filled_shells": {"C 2p": {"electrons_per_atom": 2.3, "centre_eV": -5.01, "lower_mark_eV": -9.5, "upper_mark_eV": -0.7}, "H 1s": {"electrons_per_atom": 0.6, "centre_eV": -7.26, "lower_mark_eV": -10.6, "upper_mark_eV": -4.2}, "N 2p": {"electrons_per_atom": 3.5, "centre_eV": -4.26, "lower_mark_eV": -9.8, "upper_mark_eV": -0.9}, "Br 4p": {"electrons_per_atom": 5.0, "centre_eV": -2.08, "lower_mark_eV": -5.2, "upper_mark_eV": -0.4}}, "shares_within_0.3_eV_of_the_valence_band_top_percent": {"Br 4p": 40, "N 2p": 34, "C 2p": 25, "the rest": 1}, "shares_within_0.3_eV_of_the_conduction_band_bottom_percent": {"N 2p": 47, "C 2p": 41, "Br 4p": 2, "the rest": 10}, "shares_of_the_highest_filled_state_percent": {"Br 4p": 48, "N 2p": 31, "C 2p": 21}, "shares_of_the_lowest_empty_state_percent": {"N 2p": 43, "C 2p": 42, "Br 4p": 2, "the rest": 13}}, "structure": {"cell": {"a": 7.872, "b": 9.873, "c": 10.443}, "sites": [["C", "8c", 0.1398, 0.1027, 0.3858], ["C", "8c", 0.2206, 0.5471, 0.5478], ["H", "8c", 0.1503, 0.5469, 0.6365], ["H", "8c", 0.2446, 0.1667, 1.0025], ["N", "8c", 0.1422, 0.5306, 0.8788], ["N", "8c", 0.2221, 0.1565, 0.4871], ["N", "8c", 0.2335, 0.564, 0.9843], ["Br", "8c", 0.0312, 0.2107, 0.2643]], "relaxed_in": "r²SCAN+rVV10", "starting_structure": "a measured one from the Crystallography Open Database"}, "ground_state": {"method": "r²SCAN+rVV10", "program": "our DFT code", "energy_above_hull_meV_per_atom": 294, "magnetic_order": "none"}, "notes_on_the_results": {"notes": ["What a shell has below the lowest energy that is counted, as in the 2s bands of N, O and F, is left out, so its count can be short. That limit may run through a band here, so the marks and centres of H 1s may depend on it.", "The remaining notes are on the crystal's structure and ground state.", "Its volume ends 6% smaller than in the measured structure from which it began. The calculation leaves out thermal and zero-point expansion."]}, "run_times": {"this_property": ["Our DFT code, r²SCAN+rVV10 single point with density of states (64 atoms, 36 k-points, 252-point k-mesh for the density of states): 69 s on 16 vCPUs (AMD EPYC)."]}}